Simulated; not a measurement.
{"series": "CCHCHC(CH)CHC* → CCHCHC(C)CHC* + H*, on the clean faces of conductors", "what_changes": "the face", "about": "These values are gathered from the members' own records, and the series may have further members that aren't given here. A pair of members is compared in the methods that have both. The methods disagree on it if two put it in opposite orders, each by more than any stated margin, and it's otherwise too close to tell if one is within that margin. Signs are counted likewise. A percentage is null where the mean size is within the margin. Agreement between methods doesn't show that they're right.", "quantities": [{"quantity": "the reaction's energy, in eV", "methods_and_checks": ["Plane-wave PAW DFT. rev-vdW-DF2 made the structures and vibrations, from starts that learned potentials proposed, and r²SCAN+rVV10, optB88-vdW and RPBE are single points on those structures. optB88-vdW is close kin to rev-vdW-DF2, so their agreement shows little, and RPBE has no dispersion, so it binds large fragments too weakly. A star marks what is adsorbed. Each fragment is alone in its cell on a clean face, where a film that grows is crowded and rough. Energies are electronic, with no zero-point energy unless they say so. Against 9 binding energies of H, O and small molecules on Ru, Rh and Ir, derived from measurements, the mean absolute error was 0.33 eV (29% of the mean size) in rev-vdW-DF2, 0.49 (43%) in r²SCAN+rVV10, 0.33 (29%) in optB88-vdW and 0.29 (25%) in RPBE. In rev-vdW-DF2, all of them were too strong. RPBE's error is mostly that of NH₃ and two alkanes, which it binds too weakly or not at all. In rev-vdW-DF2, 7 differences between them of over 0.2 eV (0.61 on average) were 25% off, and 100% had the right sign. So rev-vdW-DF2 missed our pass mark (0.2 eV and 25%, with differences under 50% off and 85% right in sign). Trends between faces are barely tested. No measured case had a halogen, a precursor or a large ligand, or was on Mo or a compound."], "members": [{"member": "Rh(111)", "rev-vdW-DF2": -0.15, "r²SCAN+rVV10": -0.17, "optB88-vdW": -0.15, "RPBE": -0.29}, {"member": "Ru(0001)", "rev-vdW-DF2": -0.23, "r²SCAN+rVV10": -0.27, "optB88-vdW": -0.18, "RPBE": -0.19}], "agreement": {"margin": 0.05, "all methods but RPBE": {"on_each_member's_sign": {"agree": 2, "disagree": 0}, "on_each_pair's_order": {"agree": 0, "disagree": 0, "too_close_to_tell": 1}}, "all methods": {"on_each_member's_sign": {"agree": 2, "disagree": 0}, "on_each_pair's_order": {"agree": 0, "disagree": 1}}, "r²SCAN+rVV10 against rev-vdW-DF2": {"on_each_member's_sign": {"agree": 2, "disagree": 0}, "on_each_pair's_order": {"agree": 1, "disagree": 0}, "mean_difference": -0.03, "mean_absolute_difference_as_percent_of_the_mean_size": 15.8, "mean_absolute_difference_in_changes_between_members_as_percent_of_their_mean_size": 25.0}, "optB88-vdW against rev-vdW-DF2": {"on_each_member's_sign": {"agree": 2, "disagree": 0}, "on_each_pair's_order": {"agree": 0, "disagree": 0, "too_close_to_tell": 1}, "mean_difference": 0.025, "mean_absolute_difference_as_percent_of_the_mean_size": 13.2, "mean_absolute_difference_in_changes_between_members_as_percent_of_their_mean_size": 62.5}, "RPBE against rev-vdW-DF2": {"on_each_member's_sign": {"agree": 2, "disagree": 0}, "on_each_pair's_order": {"agree": 0, "disagree": 1}, "mean_difference": -0.05, "mean_absolute_difference_as_percent_of_the_mean_size": 47.4, "mean_absolute_difference_in_changes_between_members_as_percent_of_their_mean_size": 225.0}}}, {"quantity": "the barrier, as the rise from the reactants to the highest of them, the top and the products, in eV", "methods_and_checks": ["Plane-wave PAW DFT. rev-vdW-DF2 made the structures and vibrations, from starts that learned potentials proposed, and r²SCAN+rVV10, optB88-vdW and RPBE are single points on those structures. optB88-vdW is close kin to rev-vdW-DF2, so their agreement shows little, and RPBE has no dispersion, so it binds large fragments too weakly. A star marks what is adsorbed. Each fragment is alone in its cell on a clean face, where a film that grows is crowded and rough. Energies are electronic, with no zero-point energy unless they say so. Against 15 barriers of small molecules on Ru, Rh, Ir and NiAl, derived from measurements (three are those of functionals that match molecular beams, one of them RPBE), the mean absolute error was 0.41 eV (46% of the mean size) in rev-vdW-DF2, 0.50 (55%) in r²SCAN+rVV10, 0.35 (39%) in optB88-vdW and 0.16 (18%) in RPBE. On average rev-vdW-DF2 put the 7 from the gas 0.56 eV (77%) too low, the 5 splittings on the surface 0.29 eV (31%) too low and the 3 recombinations 0.28 eV (22%) too high. In rev-vdW-DF2, 29 differences between them of over 0.2 eV (0.87 on average) were 58% off, and 86% had the right sign. So rev-vdW-DF2 missed our pass mark (0.2 eV and 25%, with differences under 50% off and 85% right in sign). RPBE met it. Trends between faces are barely tested. No measured case had a halogen, a precursor or a large ligand, or was on Mo or a silicide."], "members": [{"member": "Rh(111)", "rev-vdW-DF2": 0.42, "r²SCAN+rVV10": 0.44, "optB88-vdW": 0.42, "RPBE": 0.3}, {"member": "Ru(0001)", "rev-vdW-DF2": 0.34, "r²SCAN+rVV10": 0.39, "optB88-vdW": 0.29, "RPBE": 0.18}], "agreement": {"margin": 0.05, "all methods but RPBE": {"on_each_member's_sign": {"agree": 2, "disagree": 0}, "on_each_pair's_order": {"agree": 0, "disagree": 0, "too_close_to_tell": 1}}, "all methods": {"on_each_member's_sign": {"agree": 2, "disagree": 0}, "on_each_pair's_order": {"agree": 0, "disagree": 0, "too_close_to_tell": 1}}, "r²SCAN+rVV10 against rev-vdW-DF2": {"on_each_member's_sign": {"agree": 2, "disagree": 0}, "on_each_pair's_order": {"agree": 0, "disagree": 0, "too_close_to_tell": 1}, "mean_difference": 0.035, "mean_absolute_difference_as_percent_of_the_mean_size": 9.2, "mean_absolute_difference_in_changes_between_members_as_percent_of_their_mean_size": 37.5}, "optB88-vdW against rev-vdW-DF2": {"on_each_member's_sign": {"agree": 2, "disagree": 0}, "on_each_pair's_order": {"agree": 1, "disagree": 0}, "mean_difference": -0.025, "mean_absolute_difference_as_percent_of_the_mean_size": 6.6, "mean_absolute_difference_in_changes_between_members_as_percent_of_their_mean_size": 62.5}, "RPBE against rev-vdW-DF2": {"on_each_member's_sign": {"agree": 2, "disagree": 0}, "on_each_pair's_order": {"agree": 1, "disagree": 0}, "mean_difference": -0.14, "mean_absolute_difference_as_percent_of_the_mean_size": 36.8, "mean_absolute_difference_in_changes_between_members_as_percent_of_their_mean_size": 50.0}}}]}